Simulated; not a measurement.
{"formula": "La4Pd3Ge", "space_group": "Pmm2", "property": "electric field gradients and quadrupole couplings", "method": {"name": "r²SCAN", "program": "our DFT code", "known_error": "In our tests on 74 crystals, 83 quadrupole couplings of various elements lay typically 10% from the measured ones, and within 25% four times in five, though small ones can be far off."}, "notes": ["The gradients are for atoms at rest. Vzz is the tensor's principal value of largest size. A coupling is the size of eQVzz/h, for the isotope's tabulated quadrupole moment Q (Stone, IAEA, INDC(NDS)-0833, 2021). A site's number counts its element's sites in the structure's order."], "caution": "Some of these results are doubtful; see the notes after them.", "values": {"sites": {"La1": {"Vzz_1e21_V_per_m2": 10.9, "asymmetry": 0.1, "Vzz_axis": "along c (towards a neighbouring Pd)", "isotope": "139La", "quadrupole_coupling_size_MHz": 54.3, "highest_NQR_line_MHz": 11.6}, "La2": {"Vzz_1e21_V_per_m2": 0.85, "asymmetry": 0.15, "Vzz_axis": "along b", "isotope": "139La", "quadrupole_coupling_size_MHz": 4.24, "highest_NQR_line_MHz": 0.906}, "La3": {"Vzz_1e21_V_per_m2": -3.4, "asymmetry": 0.29, "Vzz_axis": "along a", "isotope": "139La", "quadrupole_coupling_size_MHz": 17.0, "highest_NQR_line_MHz": 3.6}, "La4": {"Vzz_1e21_V_per_m2": -0.34, "asymmetry": 0.57, "Vzz_axis": "along b", "isotope": "139La", "quadrupole_coupling_size_MHz": 1.69, "highest_NQR_line_MHz": 0.351}, "Pd1": {"Vzz_1e21_V_per_m2": 5.63, "asymmetry": 0.01, "isotope": "105Pd", "quadrupole_coupling_size_MHz": 89.8, "highest_NQR_line_MHz": 26.9}, "Pd2": {"Vzz_1e21_V_per_m2": 6.15, "asymmetry": 0.5, "isotope": "105Pd", "quadrupole_coupling_size_MHz": 98.2, "highest_NQR_line_MHz": 28.2}, "Pd3": {"Vzz_1e21_V_per_m2": 10.2, "asymmetry": 0.22, "isotope": "105Pd", "quadrupole_coupling_size_MHz": 162, "highest_NQR_line_MHz": 48.2}, "Ge": {"Vzz_1e21_V_per_m2": -5.13, "asymmetry": 0.24, "isotope": "73Ge", "quadrupole_coupling_size_MHz": 24.3, "highest_NQR_line_MHz": 4.03}}}, "structure": {"cell": {"a": 4.134, "b": 4.506, "c": 11.24}, "sites": [["La", "1a", 0, 0, 0], ["La", "1b", 0, 0.5, 0.2742], ["La", "1c", 0.5, 0, 0.5031], ["La", "1d", 0.5, 0.5, 0.7699], ["Pd", "1a", 0, 0, 0.7223], ["Pd", "1b", 0, 0.5, 0.5513], ["Pd", "1c", 0.5, 0, 0.2198], ["Ge", "1d", 0.5, 0.5, 0.0568]], "relaxed_in": "r²SCAN", "starting_structure": "a calculated one from the Alexandria database"}, "ground_state": {"method": "r²SCAN", "program": "our DFT code", "energy_above_hull_meV_per_atom": 26, "magnetic_order": "none"}, "notes_on_the_results": {"notes": ["At La2, a coarser mesh of k-points changes the gradient by 7%.", "The gradient at Pd1, Pd2 and Pd3 is what is left of large parts that cancel. In our repeats of gradients over 0.3 × 10²¹ V/m² that passed our other checks, our DFT code's and VASP's sizes differed by over a quarter at 3 of 36 sites of Pd and 12 of 55 of Pt.", "At Pd1, Pd2, Pd3 and Ge, a coarser mesh of k-points may change the gradient by up to a quarter, or by 0.04 × 10²¹ V/m² where it is small."]}, "run_times": {"this_property": ["Our DFT code, r²SCAN single point with electric field gradients, 2 runs (8 atoms): 34 s (880 k-points) and 53 s (1,820 k-points) on 16 vCPUs (AMD EPYC)."]}}